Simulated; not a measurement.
{"formula": "NbPd9Ga2", "space_group": "P4/mmm", "property": "plasma frequency and Fermi velocity", "method": {"name": "r²SCAN", "program": "The DFT code and BoltzTraP2 26.3.1", "known_error": "In our tests on 28 metals, its plasma frequencies missed the measured ones by 13% in the median and were mostly too high, most of all in the magnets Fe and FeSn, at 1.7 and 2.6 times the measured."}, "notes": ["BoltzTraP2 interpolated the bands from 760 irreducible k-points. The sums over the Fermi surface are at 300 K, without spin–orbit coupling. The plasma frequency is Drude's, unscreened. All electrons are taken to have one mean free path λ, which isn't calculated. Correlations that make electrons heavier are left out."], "structure": {"cell": {"a": 3.911, "c": 11.671}, "sites": [["Nb", "1a", 0, 0, 0], ["Pd", "1c", 0.5, 0.5, 0], ["Pd", "2e", 0, 0.5, 0.5], ["Pd", "2h", 0.5, 0.5, 0.3329], ["Pd", "4i", 0, 0.5, 0.1654], ["Ga", "2g", 0, 0, 0.3418]], "relaxed_in": "r²SCAN", "starting_structure": "a calculated one from the Alexandria database"}, "values": {"plasma_frequency_eV": 2.91, "rms_fermi_velocity_1e5_m_per_s": 3.48, "resistivity_times_mean_free_path_1e-16_ohm_m2": 23.5, "lowest_plasma_frequency_eV": 2.36, "highest_plasma_frequency_eV": 3.15, "resistivity_times_mean_free_path_along_best_axis_1e-16_ohm_m2": 21.1, "resistivity_times_mean_free_path_along_worst_axis_1e-16_ohm_m2": 30.1}, "ground_state": {"method": "r²SCAN", "program": "dft", "energy_above_hull_meV_per_atom": 8, "magnetic_order": "none"}, "notes_on_the_results": {"notes": ["The plasma frequency is 3.15 eV in the ab plane and 2.36 along c, with a root mean square of 2.91. On their own k-mesh, these sums have 0.40 states per eV and atom at the Fermi level.", "The resistivity times λ is 21.1 × 10⁻¹⁶ Ω m² in the ab plane and 30.1 along c, with a harmonic mean of 23.5."]}, "run_times": {"this_property": ["r²SCAN single point with band energies (12 atoms, 256 k-points, bands at 56 k-points): 30 s on 4 vCPUs (AMD EPYC).", "r²SCAN single point with band energies, 6 runs (12 atoms, 256 k-points): from 14 s (bands at 126 k-points) to 33 s (bands at 760 k-points) on 16 vCPUs (AMD EPYC), summing to 2.2 min.", "BoltzTraP2, band interpolation and Boltzmann transport, 4 runs (12 atoms, 9 bands): from 4 s (56 irreducible k-points) to 8 s (760 irreducible k-points) on 4 vCPUs (AMD EPYC), summing to 22 s.", "Together these used 38 vCPU-minutes."]}}